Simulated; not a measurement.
{"material": "amorphous SiO₂/largely crystalline HfO₂ with an oxide layer of 50% Mo and 50% Pm", "family": "dipole layers between amorphous silica and largely crystalline hafnia", "design": {"dopant": "Mo", "codopant": "Pm", "share": 50}, "added_cations_1e14_per_cm2": {"Mo": 3.63, "Pm": 3.63}, "method": "Learned potentials made this structure. NEP89 quenched the two films, and PET-MAD relaxed them, and then, with every mass set to 25 u, melted the middle of the stack at 5000 K, held it at 3200 K for 4.5 ps, cooled it to 1400 K in 9 ps and then to 100 K, and relaxed it. r²SCAN in our DFT code at 500 eV (PAW, Γ point, dipole correction) then relaxed it for up to 12 steps, towards 0.12 eV/Å. Atoms tagged 0 stayed where the potentials put them, and those tagged 2 moved as one body. The undoped stacks' and crystalline oxides' values were calculated beforehand in our DFT code, with the same PAW files. A threshold shift is the vacuum step of a blank, which is the same stack with a layer of HfO₂, less this stack's. The learned potential is poor for open 4f shells, so it melted La in place of Pm, and only the DFT relaxation tells the two apart. There Pm is trivalent, with its 4f electrons held in the core, so their levels are left out of the gap.", "check_against_measurements": "This method missed its check: for six elements, differences between mean shifts were 0.32 V off, where 0.25 was allowed and predicting no change gives 0.44. That supports a large change's direction, and not its size. The other quantities are unchecked. No measured shift was compared for Mo. No measured shift was compared for Pm.", "limits": "There is no silicon channel, gate metal or fixed charge, and the layer was put at the interface by hand. The potentials have no explicit long-range electrostatics. PET-MAD's energies favour large dipoles more than r²SCAN's do, so it probably exaggerates differences between layers. The slab's free faces can set its gap. The melt's height is fixed by an assumed volume for each oxide, which the added thickness mostly repeats.", "note": "This is one small glass. Its step scatters from glass to glass by 0.6 to 1.2 V, depending on the layer, so only the mean of many is a prediction. A state's shares are as our DFT code divides it among the atoms, and another division would give other shares.", "caution": "Some of these results are doubtful; see the notes after them.", "zero_of_the_shifts": "The blank only adds HfO₂ to HfO₂, which should shift nothing, yet its vacuum step lies 0.26 ± 0.05 V from that of the stack with no layer, for an unknown cause. So the zero of these shifts is unsure by about that much, and those from the blank were mostly more negative than the measured ones.", "threshold_shift_of_all_cells_V": {"mean": -0.366, "standard_error": 0.074, "cells": 124, "mean_from_the_stack_with_no_layer": -0.095}, "r2SCAN": {"vacuum_step_hafnia_less_silica_eV": -1.455, "slab_gap_eV": 2.186, "highest_filled_state_shares": {"Si": 0.0, "O": 0.96, "Hf": 0.04, "Mo": 0.0, "Pm": 0.0}, "lowest_empty_state_shares": {"Si": 0.0, "O": 0.37, "Hf": 0.03, "Mo": 0.59, "Pm": 0.01}, "threshold_shift_V": -0.071, "largest_force_left_eV_per_angstrom": 0.106, "dopants": {"Mo": {"effective_coordination_number": 3.99, "oxygen_bond_angstrom": 1.799, "share_of_its_oxygens_on_Si": 0.06, "share_of_its_oxygens_on_Hf": 0.53}, "Pm": {"effective_coordination_number": 5.32, "oxygen_bond_angstrom": 2.357, "share_of_its_oxygens_on_Si": 0.35, "share_of_its_oxygens_on_Hf": 0.45}}, "Si_O_Si_bridges": 43, "oxygens_on_one_Si": 10, "O_O_bonds": 0}, "structure_from_the_learned_potentials": {"cell_angstrom": [10.5, 10.5, 30.0], "elements": "Si Si O O Si O Si O Si Si O O O O O O Si O O Si O O Si O O O O O Si O O O O Si O O Si Si O O Si O Si Si O O Si Si O O O O O O Si O O O O O O O Si O O Si O Si Si O O Si O O O Hf Hf O Hf Hf O Hf Hf O O O O O O Hf O O O O O O O O O Hf Hf O O O Hf Hf O O O Hf O O O O Hf O Hf O O Hf Hf O Hf Hf Hf Hf O O O O O Hf O Hf O O O O O Hf O O O Hf O O O O O O O Mo O O O O O O O Mo Pm O Mo Pm Mo O Pm O Pm O", "tags": "10101111000111100010000110110000000110011110001110101001110001100001000111221222111212212211122122212112111212222121112212112121112222112121112211111111111111111111111111", "positions_angstrom": [[0.218, 5.313, 10.445], [3.743, 7.962, 6.116], [7.357, 5.652, 12.774], [6.683, 7.696, 8.011], [6.187, 6.468, 12.046], [1.273, 7.828, 9.429], [7.275, 9.117, 11.109], [2.677, 5.588, 9.202], [7.82, 4.75, 7.169], [2.595, 2.684, 7.445], [5.491, 1.182, 6.282], [8.532, 8.471, 10.413], [4.241, 0.728, 18.819], [4.061, 0.717, 13.438], [6.161, 9.653, 10.066], [7.615, 5.301, 8.687], [2.109, 6.927, 8.425], [10.08, 1.79, 8.281], [6.213, 6.597, 10.439], [6.416, 6.373, 8.895], [4.412, 10.348, 8.244], [3.906, 3.559, 7.764], [4.159, 0.345, 6.708], [0.256, 1.845, 10.822], [6.461, 8.136, 12.279], [9.396, 4.462, 7.005], [3.34, 2.967, 12.198], [4.517, 1.031, 10.75], [6.806, 7.455, 6.399], [1.114, 6.364, 7.293], [6.284, 1.548, 8.778], [2.072, 2.208, 8.881], [2.573, 7.153, 5.263], [4.028, 4.717, 8.885], [5.128, 5.672, 8.232], [7.882, 7.218, 16.512], [10.067, 8.225, 9.617], [6.64, 1.864, 7.213], [7.368, 5.939, 6.143], [3.436, 3.607, 16.721], [0.576, 0.3, 11.337], [0.174, 4.052, 9.477], [8.698, 0.673, 13.084], [9.496, 8.738, 6.471], [3.752, 9.564, 5.816], [1.523, 3.654, 6.772], [3.514, 1.297, 12.007], [0.533, 2.466, 9.365], [4.575, 4.073, 10.248], [0.493, 5.216, 5.076], [8.688, 2.3, 12.933], [6.892, 3.44, 6.936], [8.108, 0.21, 14.492], [9.544, 8.254, 8.032], [1.056, 6.641, 5.701], [9.863, 6.557, 10.074], [2.159, 0.454, 11.676], [0.801, 5.066, 11.858], [3.296, 7.754, 7.68], [2.926, 1.389, 6.554], [8.011, 1.134, 6.816], [4.506, 0.574, 16.094], [5.252, 0.583, 17.544], [10.473, 7.84, 5.518], [5.292, 7.533, 5.783], [9.605, 1.288, 6.787], [10.063, 10.273, 6.406], [5.33, 0.411, 9.478], [0.107, 3.94, 6.068], [7.954, 8.522, 5.929], [10.096, 2.412, 5.679], [4.648, 3.994, 11.866], [0.225, 9.087, 16.311], [0.222, 3.775, 18.911], [1.925, 4.016, 23.107], [8.645, 0.514, 24.489], [7.489, 3.841, 13.642], [4.643, 7.52, 22.914], [3.398, 0.517, 24.499], [6.059, 2.266, 23.389], [6.664, 7.512, 19.13], [5.945, 7.642, 17.016], [9.654, 7.477, 17.174], [9.896, 4.019, 22.903], [0.254, 2.208, 21.24], [9.895, 0.518, 22.907], [4.694, 2.27, 24.865], [5.243, 5.846, 16.928], [4.644, 0.52, 22.911], [0.812, 5.767, 23.389], [5.695, 2.191, 21.179], [1.217, 7.776, 19.207], [8.182, 3.642, 20.413], [9.893, 7.518, 22.904], [1.924, 7.519, 23.109], [7.631, 10.435, 12.023], [9.942, 2.269, 24.863], [7.502, 9.268, 24.913], [7.502, 5.762, 24.918], [7.391, 5.744, 19.818], [6.059, 9.267, 23.391], [9.283, 6.687, 18.953], [6.19, 9.771, 17.738], [2.252, 2.267, 24.924], [10.137, 7.439, 20.757], [9.881, 0.355, 20.82], [7.228, 4.325, 18.25], [2.253, 9.267, 24.923], [0.589, 9.315, 21.308], [3.397, 7.517, 24.501], [7.174, 0.516, 23.097], [4.644, 4.024, 22.913], [1.924, 0.517, 23.111], [6.732, 3.7, 15.463], [0.811, 2.266, 23.392], [3.137, 2.383, 20.741], [4.247, 4.225, 20.85], [6.224, 1.895, 17.62], [9.943, 9.263, 24.863], [8.648, 7.513, 24.49], [10.08, 4.126, 20.775], [7.501, 2.264, 24.912], [7.17, 9.426, 19.613], [5.436, 3.96, 17.01], [0.81, 9.266, 23.392], [6.835, 2.539, 19.559], [7.174, 4.017, 23.099], [5.825, 9.814, 20.976], [0.483, 0.54, 19.022], [8.04, 0.895, 19.808], [7.171, 7.515, 23.105], [3.397, 4.016, 24.5], [9.943, 5.764, 24.86], [8.647, 4.014, 24.488], [0.756, 5.756, 21.26], [3.25, 9.118, 20.555], [4.694, 5.768, 24.875], [4.004, 8.069, 18.172], [2.251, 5.767, 24.92], [4.172, 0.563, 20.871], [9.552, 1.368, 16.66], [5.92, 5.379, 21.14], [4.696, 9.269, 24.869], [6.057, 5.764, 23.396], [10.206, 0.167, 12.706], [1.795, 0.639, 16.793], [4.924, 3.682, 19.094], [4.789, 5.602, 12.344], [9.023, 9.442, 18.1], [2.321, 5.409, 14.717], [9.289, 4.285, 14.535], [10.325, 10.498, 17.356], [0.942, 3.441, 16.248], [8.741, 5.946, 21.205], [2.371, 9.423, 14.706], [5.402, 8.304, 15.313], [8.708, 9.012, 20.765], [2.529, 5.932, 17.703], [1.718, 1.569, 14.262], [2.735, 0.48, 15.173], [0.626, 3.527, 13.519], [0.124, 9.724, 10.254], [2.984, 7.662, 19.523], [9.192, 3.981, 16.805], [1.966, 4.991, 16.354], [5.913, 3.237, 12.495], [6.002, 9.95, 14.106], [3.405, 6.079, 20.326], [2.079, 2.45, 18.523], [0.171, 5.906, 16.5]]}, "structure_after_r2SCAN": {"cell_angstrom": [10.5, 10.5, 30.0], "elements": "Si Si O O Si O Si O Si Si O O O O O O Si O O Si O O Si O O O O O Si O O O O Si O O Si Si O O Si O Si Si O O Si Si O O O O O O Si O O O O O O O Si O O Si O Si Si O O Si O O O Hf Hf O Hf Hf O Hf Hf O O O O O O Hf O O O O O O O O O Hf Hf O O O Hf Hf O O O Hf O O O O Hf O Hf O O Hf Hf O Hf Hf Hf Hf O O O O O Hf O Hf O O O O O Hf O O O Hf O O O O O O O Mo O O O O O O O Mo Pm O Mo Pm Mo O Pm O Pm O", "tags": "10101111000111100010000110110000000110011110001110101001110001100001000111221222111212212211122122212112111212222121112212112121112222112121112211111111111111111111111111", "positions_angstrom": [[0.165, 5.249, 10.494], [3.743, 7.962, 6.116], [7.426, 5.66, 12.75], [6.683, 7.696, 8.011], [6.224, 6.455, 12.051], [1.281, 7.857, 9.405], [7.293, 9.097, 11.076], [2.685, 5.595, 9.203], [7.82, 4.75, 7.169], [2.595, 2.684, 7.445], [5.491, 1.182, 6.282], [8.553, 8.446, 10.402], [4.317, 0.638, 18.67], [4.173, 0.632, 13.37], [6.173, 9.636, 10.046], [7.615, 5.301, 8.687], [2.109, 6.927, 8.425], [10.08, 1.79, 8.281], [6.221, 6.592, 10.443], [6.416, 6.373, 8.895], [4.412, 10.348, 8.244], [3.906, 3.559, 7.764], [4.159, 0.345, 6.708], [0.29, 1.832, 10.83], [6.481, 8.136, 12.267], [9.396, 4.462, 7.005], [3.41, 2.928, 12.225], [4.534, 1.024, 10.718], [6.806, 7.455, 6.399], [1.114, 6.364, 7.293], [6.284, 1.548, 8.778], [2.072, 2.208, 8.881], [2.573, 7.153, 5.263], [4.028, 4.717, 8.885], [5.128, 5.672, 8.232], [8.024, 7.16, 16.404], [10.094, 8.226, 9.609], [6.64, 1.864, 7.213], [7.368, 5.939, 6.143], [3.494, 3.541, 16.81], [0.602, 0.29, 11.344], [0.163, 4.037, 9.47], [8.71, 0.676, 13.038], [9.496, 8.738, 6.471], [3.752, 9.564, 5.816], [1.523, 3.654, 6.772], [3.559, 1.267, 11.989], [0.536, 2.452, 9.368], [4.566, 4.069, 10.249], [0.493, 5.216, 5.076], [8.742, 2.285, 12.821], [6.892, 3.44, 6.936], [8.072, 0.258, 14.441], [9.544, 8.254, 8.032], [1.056, 6.641, 5.701], [9.925, 6.551, 10.107], [2.19, 0.435, 11.68], [0.708, 4.946, 11.906], [3.296, 7.754, 7.68], [2.926, 1.389, 6.554], [8.011, 1.134, 6.816], [4.634, 0.451, 15.956], [5.362, 0.477, 17.421], [10.473, 7.84, 5.518], [5.292, 7.533, 5.783], [9.605, 1.288, 6.787], [10.063, 10.273, 6.406], [5.347, 0.397, 9.462], [0.107, 3.94, 6.068], [7.954, 8.522, 5.929], [10.096, 2.412, 5.679], [4.706, 3.968, 11.859], [0.36, 8.944, 16.22], [0.35, 3.611, 18.792], [2.008, 3.892, 22.978], [8.728, 0.391, 24.36], [7.584, 3.822, 13.579], [4.727, 7.396, 22.784], [3.481, 0.393, 24.369], [6.142, 2.142, 23.259], [6.756, 7.388, 19.009], [6.084, 7.568, 16.865], [9.794, 7.328, 17.076], [9.979, 3.895, 22.774], [0.342, 2.08, 21.129], [9.978, 0.394, 22.777], [4.777, 2.146, 24.736], [5.372, 5.767, 16.851], [4.727, 0.397, 22.782], [0.895, 5.643, 23.259], [5.789, 2.056, 21.054], [1.289, 7.688, 19.028], [8.29, 3.531, 20.278], [9.976, 7.394, 22.774], [2.007, 7.395, 22.979], [7.644, 10.414, 11.994], [10.026, 2.146, 24.734], [7.586, 9.144, 24.783], [7.585, 5.639, 24.788], [7.497, 5.616, 19.686], [6.142, 9.143, 23.261], [9.357, 6.589, 18.855], [6.302, 9.67, 17.645], [2.335, 2.143, 24.795], [10.234, 7.322, 20.627], [9.981, 0.231, 20.693], [7.42, 4.193, 18.081], [2.336, 9.144, 24.794], [0.686, 9.194, 21.172], [3.48, 7.393, 24.371], [7.257, 0.393, 22.968], [4.727, 3.9, 22.784], [2.007, 0.393, 22.981], [6.768, 3.595, 15.346], [0.894, 2.143, 23.263], [3.228, 2.303, 20.521], [4.352, 4.146, 20.713], [6.334, 1.784, 17.513], [10.026, 9.139, 24.734], [8.731, 7.389, 24.36], [10.189, 3.999, 20.645], [7.584, 2.14, 24.782], [7.268, 9.282, 19.516], [5.571, 3.89, 16.938], [0.894, 9.142, 23.262], [6.956, 2.407, 19.446], [7.258, 3.893, 22.969], [5.904, 9.712, 20.837], [0.624, 0.425, 18.915], [8.149, 0.761, 19.693], [7.254, 7.391, 22.976], [3.48, 3.893, 24.37], [10.026, 5.64, 24.731], [8.73, 3.89, 24.358], [0.857, 5.637, 21.124], [3.342, 8.994, 20.381], [4.777, 5.644, 24.746], [4.09, 8.031, 17.981], [2.334, 5.644, 24.79], [4.257, 0.46, 20.733], [9.67, 1.234, 16.588], [6.021, 5.292, 21.04], [4.779, 9.146, 24.74], [6.14, 5.641, 23.267], [10.226, 0.146, 12.713], [1.94, 0.509, 16.717], [5.163, 3.622, 19.023], [4.84, 5.57, 12.365], [9.161, 9.311, 18.035], [2.279, 5.128, 14.593], [9.378, 4.146, 14.534], [10.447, 10.346, 17.27], [1.056, 3.241, 16.208], [8.837, 5.814, 21.08], [2.428, 9.349, 14.568], [5.552, 8.228, 15.172], [8.795, 8.882, 20.675], [2.631, 5.996, 17.435], [1.849, 1.523, 14.199], [2.836, 0.382, 15.079], [0.718, 3.448, 13.55], [0.127, 9.724, 10.265], [3.074, 7.566, 19.311], [9.33, 3.726, 16.729], [2.033, 4.841, 16.29], [6.004, 3.222, 12.422], [6.064, 9.898, 13.968], [3.512, 5.969, 20.096], [2.152, 2.251, 18.38], [0.21, 5.654, 16.498]]}, "notes_on_the_results": {"known_limit": "Where our DFT code holds a lanthanide's 4f shell in the core, it uses pslibrary's PAW files with an added f projector. That projector was set by agreement with VASP, so a repeat in VASP isn't wholly independent. "}, "run_times": ["melt and quench of 2 cells with the learned potential PET-MAD, 64 runs (170 atoms): 2,472 to 7,018 s each on 4 vCPUs (AMD EPYC, Intel Xeon).", "r²SCAN relaxation in our DFT code, 126 runs (170 atoms): 130 to 1,284 s each on 16 vCPUs (AMD EPYC, Intel Xeon).", "HSE06 single point in our DFT code, 4 runs (170 atoms): 498 to 1,972 s each on 16 vCPUs (AMD EPYC, Intel Xeon)."]}